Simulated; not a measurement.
{"formula": "Ag3PdF6", "space_group": "P2_1/c", "property": "magnetic ground state among collinear orders", "method": {"name": "r²SCAN", "program": "dft", "known_error": "On insulators without a U in our tests, it told rightly whether a magnet has a net moment or is an antiferromagnet in 124 of 135, missed measured ordered moments by 0.4 μB on average, and gave an order to 9 of 22 that really have none. Its competing phases and elements may have used one too. Put on one zero, their energies agreed within 0.13 meV per atom in nine of ten, but about one magnetic run in fifty ended in another state."}, "notes": ["The moments are spins alone, and a site's is that within a sphere whose radius is about 0.4 of its atom's shortest bond.", "A label such as F2 counts that element's sites, in the structure's order."], "caution": "Some of these results are doubtful; see the notes after them.", "structure": {"cell": {"a": 5.717, "b": 6.164, "c": 9.746, "beta": 122.86}, "sites": [["Ag", "2a", 0, 0, 0], ["Ag", "4e", 0.214, 0.0645, 0.7463], ["Pd", "2d", 0.5, 0, 0.5], ["F", "4e", 0.1779, 0.1734, 0.4615], ["F", "4e", 0.227, 0.7155, 0.412], ["F", "4e", 0.4027, 0.0669, 0.275]], "relaxed_in": "r²SCAN", "starting_structure": "a calculated one from the Alexandria database"}, "values": {"magnetic_order": "ferromagnetic", "kind_of_order_is_decided_in_this_method": true, "net_moment_μB_per_formula_unit": 1.0, "magnetisation_T": 0.081, "site_moments_μB": {"Pd": 0.63, "F2": 0.1}, "list_of_orders": [{"order": "parallel spins", "energy_meV_per_magnetic_atom": 0}, {"order": "spins opposed in none of the Pd–Pd pairs at 5.72 Å and half at 5.77 Å", "energy_meV_per_magnetic_atom": 1.0}, {"order": "spins opposed in none of the Pd–Pd pairs at 5.72 Å and all at 5.77 Å", "energy_meV_per_magnetic_atom": 1.8}, {"order": "spins opposed in all of the Pd–Pd pairs at 5.72 Å and half at 5.77 Å", "energy_meV_per_magnetic_atom": 2.5}]}, "ground_state": {"method": "r²SCAN", "program": "dft", "energy_above_hull_meV_per_atom": 7}, "notes_on_the_results": {"notes": ["By their coarse meshes of k-points, the list's energies can be several meV off.", "This is the lowest state found from ten collinear starts. The list's distances and energies, per Pd, are from rougher runs with fewer k-points, on the structure relaxed from parallel spins. With the full k-points, and relaxed only where that promised a gain, the best other state of short period lies 1.8 meV per Pd higher. An order that turns over less often, as with two layers up and two down, lies closer to parallel spins, at +1.0 meV per Pd with the full k-points, but isn't counted as the best other state. The list leaves out further states, from +2.5 up.", "Without a U, the gap in r²SCAN of a compound with moments on an open d shell can be several times too narrow."]}}